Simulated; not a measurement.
{"formula": "Ti3RuSe6", "space_group": "R-3", "property": "relaxed structure and formation energy", "method": {"name": "r²SCAN", "program": "dft", "known_error": "On compounds other than oxides and halides in our tests, it missed measured formation enthalpies by 0.06 eV per atom and volumes by 1.6% on average. Its competing phases and elements may have used any of our builds. Put on one zero, their energies agreed within 0.13 meV per atom in nine of ten, but about one magnetic run in fifty ended in another state."}, "notes": ["A learned potential took the relaxation's first steps, and DFT finished it. No distortion of lower symmetry was looked for, except any that an order of spins or orbitals brings, so the crystal may be unstable against one.", "The hull is built from a list of measured and predicted phases of these elements, in the same method. Most of those were relaxed by a learned potential and then loosely by DFT, which in a few left the potential's cell as it was.", "In our tests the cohesive energies of 22 transition metals missed by 0.4 eV per atom on average, and a compound carries its elements' errors in proportion.", "The states at the Fermi level are averaged over about 0.1 eV.", "A label such as Ti1 counts that element's sites, in the structure's order.", "Our list of phases has no other structure of this formula, so none was compared."], "caution": "Some of these results are doubtful; see the notes after them.", "structure": {"cell": {"a": 6.182, "c": 17.818}, "sites": [["Ti", "3a", 0, 0, 0], ["Ti", "6c", 0, 0, 0.3328], ["Ru", "3b", 0, 0, 0.5], ["Se", "18f", 0.001, 0.3349, 0.5804]], "relaxed_in": "r²SCAN", "before_relaxation": {"source": "a calculated one from the Alexandria database", "space_group": "R-3", "cell": {"a": 6.163, "c": 17.964}, "sites": [["Ti", "3a", 0, 0, 0], ["Ti", "6c", 0, 0, 0.3334], ["Ru", "3b", 0, 0, 0.5], ["Se", "18f", 0.0002, 0.3372, 0.5797]]}}, "values": {"formation_energy_eV_per_atom": -1.133, "energy_above_hull_meV_per_atom": 34, "cohesive_energy_eV_per_atom": 4.68, "band_gap_eV": 0.0, "states_at_fermi_level_per_eV_per_atom": 0.53, "unenhanced_sommerfeld_coefficient_mJ_per_K2_per_mol_of_atoms": 1.25, "density_g_per_cm3": 6.07, "volume_Å3_per_atom": 19.66, "magnetic_order": "ferromagnetic", "kind_of_order_is_decided_in_this_method": false, "net_moment_μB_per_formula_unit": 0.82, "dimensions_of_bonding": 3, "is_polar": false, "nearest_neighbours_Å": {"Ru–Se": 2.52, "Ti–Se": 2.56}, "neighbours": {"Ti1": "6 Se at 2.56 Å [TiSe₆ octahedron]", "Ti2": "6 Se (3 at 2.57 and 3 at 2.58 Å) and 1 Ru at 2.98 Å [TiSe₆ octahedron]", "Ru": "6 Se at 2.52 Å and 2 Ti at 2.98 Å [RuSe₆ octahedron]", "Se": "1 Ru at 2.52 Å and 3 Ti (1 at 2.56, 1 at 2.57 and 1 at 2.58 Å)"}, "shortest_distances_of_other_pairs_Å": {"Ti–Ti": 3.57}, "lowest_mixture_of_other_formulas": [{"formula": "TiSe2", "space_group": "P-3m1", "share_of_atoms": 0.9, "formation_energy_eV_per_atom": -1.297, "structure_is_from": "the Materials Project"}, {"formula": "Ru", "share_of_atoms": 0.1}], "energy_above_that_mixture_meV_per_atom": 34}, "notes_on_the_results": {"notes": ["Through its 6 Se, Ti1 shares edges with 6 Ti, and corners with 6 Ru. Through its 6 Se, Ti2 shares a face with 1 Ru, edges with 6 Ti, and corners with 3 Ru. Through its 6 Se, Ru shares faces with 2 Ti, and corners with 12 Ti.", "The formation energy is relative to ω-Ti (lower in r²SCAN than its usual form), hcp Ru and trigonal Se.", "The magnetic order is undecided, since the lowest states are too close to rank with confidence. DFT often gives a metal weak moments that the real one lacks, so this one's may not be real."]}, "run_times": {"relaxation_and_ground_state": ["The learned potential PET-MAD, first guess at the structure, which DFT may not use (10 atoms): 17 s on 4 vCPUs (AMD EPYC).", "r²SCAN single point, 2 runs (10 atoms): 12 s (245 k-points, light settings) and 15 s (4×4×4 k-mesh, spin-polarised) on 4 vCPUs (AMD EPYC).", "r²SCAN single point, 10 runs: from 8 s (10 atoms, 448 k-points, spin-polarised) to 92 s (20 atoms, 196 k-points, spin-polarised, light settings) on 16 vCPUs (AMD EPYC), summing to 4.9 min.", "r²SCAN relaxation (10 atoms, 6×6×6 k-mesh, spin-polarised, 6 steps): 15 s on 16 vCPUs (AMD EPYC).", "r²SCAN single point with band energies (10 atoms, 448 k-points, bands at 246 k-points, spin-polarised): 33 s on 16 vCPUs (AMD EPYC).", "Together these used 95 vCPU-minutes."]}}